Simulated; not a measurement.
{"formula": "CuAg2Zn", "space_group": "P4mm", "property": "orbital make-up of the electronic states", "method": {"name": "r²SCAN, with Löwdin's projections of the states", "program": "our DFT code", "known_error": "In our tests on 61 crystals, our DFT code and VASP agreed within 0.05 eV on a centre and 1 point on a share nine times in ten, but another choice of orbitals often changes a share by 10 to 60% of itself, and typically moves a centre by 0.1 eV, or by 0.3 for an early metal's d and 0.7 for a metal's p."}, "notes": ["Our DFT code projects the states on free atoms' orbitals, made orthogonal by Löwdin's method, and our own script averages over energy, so counts and shares are approximate.", "A shell's centre is the mean energy of the middle 80% of its filled states, over all its element's atoms, and its marks are the means around their 10% and 90% points. Its count includes its share of the bonds, so a formally empty shell has one too.", "In our tests against measurement (in arXiv:1505.05245 and arXiv:2007.11150), r²SCAN put the d states of Zn and Cd 1.6 to 3.2 eV too high.", "Energies are from the Fermi level, and states are counted down to −12 eV, or −17 for Zn 3d. A shell may have gaps between its marks, so its centre is a mean and needn't be a level. Weight in a distant band can pull a mark far out, and the centre too.", "Densities of states are of both spins, and are converged to about 5%, except beside narrow peaks and in dips. Those at the Fermi level are averaged over about 0.1 eV, so beside a steep edge they take in its tail."], "caution": "Some of these results are doubtful; see the notes after them.", "values": {"filled_shells": {"Cu 3d": {"electrons_per_atom": 9.8, "centre_eV": -3.02, "lower_mark_eV": -4.4, "upper_mark_eV": -2.3}, "Ag 4d": {"electrons_per_atom": 9.9, "centre_eV": -5.0, "lower_mark_eV": -6.3, "upper_mark_eV": -3.5}, "Zn 3d": {"electrons_per_atom": 10.0, "centre_eV": -7.75, "lower_mark_eV": -8.1, "upper_mark_eV": -7.0}}, "states_at_the_fermi_level_per_eV_per_atom": 0.26, "mean_states_per_eV_per_atom_in_ranges_from_the_fermi_level": {"−1.5 to 0 eV": 0.29, "−0.3 to 0 eV": 0.28, "0 to 0.3 eV": 0.27, "0 to 1.5 eV": 0.24}, "shares_at_the_fermi_level_percent": {"Cu 3d": 8, "Ag 4d": 8, "Zn 3d": 1, "the rest": 84}, "states_at_the_fermi_level_per_eV_per_atom_of_its_element": {"Cu 3d": 0.081, "Ag 4d": 0.04, "Zn 3d": 0.006}}, "structure": {"cell": {"a": 2.912, "c": 7.027}, "sites": [["Cu", "1a", 0, 0, 0], ["Ag", "1a", 0, 0, 0.4602], ["Ag", "1b", 0.5, 0.5, 0.7525], ["Zn", "1b", 0.5, 0.5, 0.2027]], "relaxed_in": "r²SCAN", "starting_structure": "a calculated one from the Alexandria database"}, "ground_state": {"method": "r²SCAN", "program": "our DFT code", "energy_above_hull_meV_per_atom": 53, "magnetic_order": "none"}, "notes_on_the_results": {"notes": ["Within 1.5 eV of the Fermi level the density of states, per eV and atom and averaged over about 0.1 eV, is highest (0.31) at −1.20 eV. Within 1.5 eV of the Fermi level it is lowest (0.21) at the upper end of that range.", "The rest of the states lies in shells that aren't named, such as most elements' outer s, or in no orbital, as between the atoms. At the Fermi level it is so large that the named shells are a poor description. Most metals' empty p shells aren't projected on, so their neighbours' counts and shares take in part of that weight.", "The remaining notes are on the crystal's structure and ground state.", "The crystal's relaxation began in space group Pmm2 with 4 atoms in the primitive cell, and ended within 0.03 Å of the higher symmetry of space group P4mm."]}, "run_times": {"this_property": ["Our DFT code, r²SCAN single point with density of states (4 atoms, 720 k-points, 4,840-point k-mesh for the density of states): 66 s on 4 vCPUs (Intel Xeon)."]}}